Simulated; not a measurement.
{"formula": "TlCeAgS3", "space_group": "Cmcm", "property": "electric field gradients and quadrupole couplings", "method": {"name": "r²SCAN+rVV10", "program": "dft", "known_error": "In our tests on 74 crystals, 83 quadrupole couplings of various elements lay typically 10% from the measured ones, and within 25% four times in five, though small ones can be far off."}, "notes": ["The gradients are for atoms at rest. Vzz is the tensor's principal value of largest size. A coupling is the size of eQVzz/h, for the isotope's tabulated quadrupole moment Q (Stone, IAEA, INDC(NDS)-0833, 2021). A site's number counts its element's sites in the structure's order.", "Spin–orbit coupling is left out, which can move the gradients at and beside Tl and Ce. In our tests it moved some heavy elements' by next to nothing, and Bi's in Bi₂Se₃ by over half.", "We haven't compared a gradient at Tl with measurement, so the known error doesn't cover it.", "The remaining notes are on the crystal's structure and ground state.", "r²SCAN leaves the 4f electron of trivalent Ce at the Fermi level, which can make an insulator a metal. A partly filled 4f shell has several states in r²SCAN, and a calculation can end in one that is up to 0.1 eV per atom above the lowest.", "r²SCAN+rVV10 puts Cu's and Ag's filled d levels too high, so such a compound's gap is typically 0.6 to 1.1 eV too narrow, and can close.", "With spin–orbit coupling a gap in r²SCAN+rVV10 is usually too narrow, so it needn't be nearer the real one than the gap without."], "caution": "Some of these results are doubtful; see the notes after them.", "structure": {"cell": {"a": 4.116, "b": 13.442, "c": 10.608}, "sites": [["Tl", "4c", 0, 0.2655, 0.25], ["Ag", "4c", 0, 0.5576, 0.25], ["Ce", "4a", 0, 0, 0], ["S", "4c", 0, 0.9399, 0.25], ["S", "8f", 0, 0.3685, 0.5368]], "relaxed_in": "r²SCAN+rVV10", "starting_structure": "a guess, made by putting other elements into another crystal's structure, and relaxing or resizing it with learned potentials"}, "values": {"sites": {"Tl": {"Vzz_1e21_V_per_m2": -5.02, "asymmetry": 0.63}, "Ag": {"Vzz_1e21_V_per_m2": -6.13, "asymmetry": 0.07}, "Ce": {"Vzz_1e21_V_per_m2": null}, "S1": {"Vzz_1e21_V_per_m2": -5.01, "asymmetry": 0.24, "Vzz_axis": "along c", "isotope": "33S", "quadrupole_coupling_size_MHz": 8.41, "highest_NQR_line_MHz": 4.24}, "S2": {"Vzz_1e21_V_per_m2": 6.08, "asymmetry": 0.08, "Vzz_axis": "towards a neighbouring Ag", "isotope": "33S", "quadrupole_coupling_size_MHz": 10.2, "highest_NQR_line_MHz": 5.11}}}, "ground_state": {"method": "r²SCAN+rVV10", "program": "dft", "energy_above_hull_meV_per_atom": 0, "magnetic_order": "none"}, "notes_on_the_results": {"notes": ["In 10²¹ V/m², Vzz comes out as −8.46 (asymmetry 0.94) at Ce. That isn't given as a value, since the f shell may be partly filled, and this calculation can't be relied on for which of its orbitals are filled.", "By Löwdin's projections, S1's p orbital along the axis of Vzz holds 1.56 electrons, and the two across it 1.56 each on average; S2's p orbital along the axis of Vzz holds 1.50 electrons, and the two across it 1.55 each on average. These counts move charge from anions to cations, so they compare only between sites with like neighbours, and to about 0.03 electron. In our tests an imbalance of under 0.2 electron followed the gradient poorly.", "Where the asymmetry is near 1, Vzz's sign and axis say little.", "The remaining notes are on the crystal's structure and ground state.", "Its Ce comes out tetravalent, with no moment, which is doubtful in a compound without N, O, F or Cl: in our tests Ce was trivalent in all 30 such compounds that had a gap and a measured structure, though most of their formulas ask for that. So the real crystal, if it exists, may have moments on Ce, and then a narrower gap or none, whatever the method's usual error."]}, "run_times": {"this_property": ["r²SCAN+rVV10 single point with electric field gradients (12 atoms, 144 k-points): 71 s on 4 vCPUs (Intel Xeon).", "r²SCAN+rVV10 single point (12 atoms, 144 k-points): 70 s on 4 vCPUs (Intel Xeon).", "Together these used 9.4 vCPU-minutes."]}}